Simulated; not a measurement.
{"formula": "Ta4FeRh", "space_group": "P4/mcc", "property": "magnetocrystalline anisotropy and orbital moments", "method": {"name": "r²SCAN with spin–orbit coupling, in the projected form, by second variation, summed by tetrahedra", "program": "dft", "known_error": "On 20 ferromagnetic metals in our tests, given their measured structures and orders, it had the measured easy direction for 16 and the anisotropy constant within a factor of two for 10, but another order can reverse its sign. r²SCAN has no unique form for spins that can tilt. On 60 random magnets with small cells, in the DFT code but with smearing, older PAW data and coarser k-meshes, the spin–orbit part in its multicollinear form, which we trust less, differed from the projected form's by a median of 21%, and had the other sign for 6. In the projected form, second variation came within 10% of self-consistent runs for 56 of the 58 of those that had both."}, "notes": ["With so heavy an element, second variation can be a third off a self-consistent result.", "The anisotropy is for 0 K, and includes the dipolar energy. We haven't tested the orbital moments against measurements.", "The remaining notes are on the crystal's structure and ground state.", "r²SCAN puts the magnetic metals Cr, Fe and Co too low in energy beside many of their compounds, so one that has been made can seem unstable, most of all where that element is among its competing phases.", "r²SCAN can give a metal moments that are too large, or that the real one lacks, and can choose the wrong order."], "values": {"anisotropy_constant_MJ_per_m3": -8.75, "anisotropy_energy_meV_per_magnetic_atom": -5.3, "easy_plane_at_right_angles_to": "c", "direction_is_clear_of_the_k_point_error": true, "spin_magnetisation_T": 0.1, "orbital_moments_μB": {"spins along c": {"Ta": -0.019, "Fe": 0.074, "Rh": 0.006}, "spins along a": {"Ta": -0.008, "Fe": 0.053, "Rh": 0.005}}}, "structure": {"cell": {"a": 6.202, "c": 5.085}, "sites": [["Ta", "8m", 0.1525, 0.3336, 0], ["Fe", "2a", 0, 0, 0.25], ["Rh", "2c", 0.5, 0.5, 0.25]], "relaxed_in": "r²SCAN", "starting_structure": "a calculated one from the Alexandria database"}, "ground_state": {"method": "r²SCAN", "program": "dft", "energy_above_hull_meV_per_atom": 108, "magnetic_order": "ferromagnetic"}, "notes_on_the_results": {"notes": ["Spin–orbit coupling is added to the collinear state by second variation. In r²SCAN the spin moments within atomic spheres are Ta −0.08, Fe 1.40, Rh −0.04 μB.", "The spins lie in the plane at right angles to c. Along c they cost 5.34 meV per magnetic atom more, so K = −8.75 MJ/m³, to within about 0.35 from the k-points and how they are summed.", "In meV per magnetic atom, the energy along a less that along c is made of −4.93 from spin–orbit coupling in second variation with smearing, −0.43 from removing the smearing and +0.02 from the dipolar fields between the atoms (without a sample's shape). Half the change in each element's spin–orbit energy is Ta −4.52, Fe −0.55, Rh +0.33. That splits what two elements cause together equally between them, and would add up to the first part if second order were exact.", "Orbital moments are means over a site's atoms, projected on orthogonalised (Löwdin) atomic orbitals, in second variation, and positive where parallel to the atom's spin.", "The anisotropy field 2|K|/M would be 229.5 T, but no field, magnetic hardness or energy product is given as a value where μ₀M is under 0.2 T.", "The dipolar part is summed over the spin density of the run without spin–orbit coupling. It leaves out each atom's field on itself, taking an atom to be all the points that lie nearest to it.", "In its projected form, r²SCAN sees the spin density only along the direction that is being tested, so a tilt of the spins away from that direction has no exchange field.", "The finest k-mesh has 2,000 points. The directions' energies are summed on it by tetrahedra, which have no smearing but converge more slowly with the k-mesh. The density, the spin and orbital moments and the elements' shares have a Gaussian smearing of 0.1 eV. The PAW data and the cutoff, of 561 eV, are the defaults of the DFT code."]}, "run_times": {"this_property": ["r²SCAN single point (12 atoms, 250 k-points, spin-polarised): 2.3 min on 4 vCPUs (Intel Xeon).", "NumPy and SciPy, dipolar sum over the spin density: 20 s on 4 vCPUs (Intel Xeon).", "r²SCAN single point with force-theorem magnetic anisotropy, continued from the converged state (12 atoms, 250 k-points, 2,000-point k-mesh for the non-self-consistent bands, spin-polarised): 26 min on 4 vCPUs (Intel Xeon).", "Together these used 1.9 vCPU-hours."]}}